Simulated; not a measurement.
{"formula": "CsHgRuBr6", "space_group": "C2", "property": "magnetic ground state among collinear orders", "method": {"name": "r²SCAN+rVV10", "program": "dft", "known_error": "On insulators without a U in our tests, it told rightly whether a magnet has a net moment or is an antiferromagnet in 124 of 135, missed measured ordered moments by 0.4 μB on average, and gave an order to 9 of 22 that really have none. Its competing phases and elements may have used any of our builds. Put on one zero, their energies agreed within 0.13 meV per atom in nine of ten, but about one magnetic run in fifty ended in another state."}, "notes": ["The moments are spins alone, and a site's is that within a sphere whose radius is about 0.4 of its atom's shortest bond. That holds only a third to three quarters of a 4d or 5d ion's spin.", "A label such as Br2 counts that element's sites, in the structure's order.", "The values with spin–orbit coupling rest on a further run, with no atom moved and the spins started along c. All the others leave it out.", "Without a U, the gap in r²SCAN+rVV10 of a compound with moments on an open d shell can be several times too narrow.", "The magnetic orders were compared without spin–orbit coupling, which is strong on Ru, and can change which is lowest."], "caution": "Some of these results are doubtful; see the notes after them.", "structure": {"cell": {"a": 7.057, "b": 11.777, "c": 7.948, "beta": 91.47}, "sites": [["Cs", "2a", 0, 0, 0], ["Hg", "2b", 0, 0.321, 0.5], ["Ru", "2b", 0, 0.6669, 0.5], ["Br", "4c", 0.1439, 0.5119, 0.6814], ["Br", "4c", 0.1601, 0.8089, 0.6833], ["Br", "4c", 0.2179, 0.1699, 0.6888]], "relaxed_in": "r²SCAN+rVV10", "starting_structure": "a calculated one from the Alexandria database"}, "values": {"magnetic_order": "ferromagnetic", "kind_of_order_is_decided_in_this_method": false, "net_moment_μB_per_formula_unit": 1.0, "magnetisation_T": 0.035, "site_moments_μB": {"Ru": 0.75, "Br2": 0.04}, "with_spin_orbit": {"sizes_of_spin_moments_μB": {"Ru": 0.74}, "net_spin_moment_μB_per_formula_unit": 0.99}, "without_it_on_the_same_k_points": {"sizes_of_spin_moments_μB": {"Ru": 0.75}, "net_spin_moment_μB_per_formula_unit": 1.0}, "list_of_orders_from_another_structure_or_filling": [{"order": "spins opposed in 2/3 of the Ru–Ru pairs at 6.93 Å and all at 7.99 Å", "energy_meV_per_magnetic_atom": -1.7}, {"order": "spins opposed in 2/3 of the Ru–Ru pairs at 6.93 Å and none at 7.99 Å", "energy_meV_per_magnetic_atom": -1.6}, {"order": "spins opposed in none of the Ru–Ru pairs at 6.93 Å and all at 7.99 Å", "energy_meV_per_magnetic_atom": -0.2}, {"order": "parallel spins", "energy_meV_per_magnetic_atom": 0}]}, "ground_state": {"method": "r²SCAN+rVV10", "program": "dft", "energy_above_hull_meV_per_atom": 72}, "notes_on_the_results": {"notes": ["By their coarse meshes of k-points, the list's energies can be several meV off.", "The runs in the list of orders had another structure, spin state or filling of the orbitals than the ground state, so their energies don't measure the coupling of its spins.", "The crystal's relaxation began in space group P312 with 9 atoms in the primitive cell, and didn't keep that symmetry.", "The magnetic order is undecided, since an order that lay near or below parallel spins in rougher runs has no final run on this structure. The values are for the lowest that has one.", "This is the lowest state found from five collinear starts. The list's distances and energies, per Ru, are from rougher runs with fewer k-points, on the structure to which parallel spins first relaxed. With the two compared states relaxed and with the full k-points, the best other state lies 7.7 meV per Ru higher. The list leaves out the state without moments, which lies at +248. In the list, the state at 0 is a metal.", "Parallel spins gain 35 meV per Ru by a distortion that changes the crystal's symmetry, to which an opposed order led.", "Another order, which lay 1.6 meV per Ru below parallel spins in the rougher runs, has no final run on this state's structure. So their lead may be smaller."]}}